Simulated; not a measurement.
{"formula": "SrCa5S6", "space_group": "C2/m", "property": "large polarons", "method": {"name": "r²SCAN, by Fröhlich's model and Feynman's solution of it, from the band masses, the Born charges and the vibrations at Γ", "program": "our DFT code", "known_error": "In our tests on six simple semiconductors and halides, the electrons' coupling lay within 20% of the value that follows from measurements in five (listed by Devreese, arXiv:cond-mat/0004497) and was half of it in CuCl (whose measured phonon we took from memory), and holes, edges of d or f bands and compounds of Pb, Bi or Po weren't tested."}, "notes": ["Masses are in electron masses, at the polar phonons' energy from each band edge, and α is the Fröhlich coupling. The model leaves out short-range forces, which can trap a carrier whatever its α.", "Here k is in the reciprocal vectors of the cell that is given.", "The remaining notes are on the crystal's structure and ground state.", "The gap in r²SCAN is typically 20 to 30% too narrow, by our tests."], "caution": "Some of these results are doubtful; see the notes after them.", "structure": {"cell": {"a": 7.053, "b": 12.215, "c": 7.05, "beta": 109.49}, "sites": [["Sr", "2a", 0, 0, 0], ["Ca", "2d", 0, 0.5, 0.5], ["Ca", "4g", 0, 0.3331, 0], ["Ca", "4h", 0, 0.1664, 0.5], ["S", "4i", 0.2561, 0, 0.7447], ["S", "8j", 0.2446, 0.3294, 0.746]], "relaxed_in": "r²SCAN", "starting_structure": "a calculated one from the Alexandria database"}, "values": {"electron_frohlich_coupling": null, "electron_polaron_binding_meV": null, "electron_polaron_mass_m_e": null, "hole_frohlich_coupling": 2.04, "hole_polaron_binding_meV": 87, "hole_polaron_mass_m_e": 1.3, "mean_longitudinal_polar_phonon_meV": 42}, "ground_state": {"method": "r²SCAN", "program": "our DFT code", "energy_above_hull_meV_per_atom": 10, "magnetic_order": "none"}, "repeats": [{"of": "large polarons", "report": ["Where the record gives no value, any figure that this repeat has for it isn't a value either.", "Large polarons: repeated with the electronic permittivity and Born charges from finite fields in VASP with r²SCAN, and the bands from VASP, at its own edges.", "ε∞ is 4.52 and ε₀ is 11.0, and 1/ε∞ − 1/ε₀, as a mean over directions, is 0.130. The longitudinal polar modes that screen most lie at about 42 meV.", "Electrons, at the zone-boundary point k = (0, 1, 0): the conductivity mass is 0.43, and α uses ⟨√m⟩² = 0.47. With a mean phonon of 41 meV, α is 1.62 and the length √(ħ/2mω) is 14.0 Å. The polaron is bound by 68.5 meV, and its mass is 0.60. With the band's anisotropy, the coupling is taken to add to the mass as α = 1.82 would in a round band. By direction and band, the masses run from about 0.32 to 1.3 or more, so one mass stands for them only roughly. None of these numbers for the electrons counts as a value, since in r²SCAN they would be shared with another valley at the zone-boundary point k = (0.5, 0.5, −0.5), within 0.05 eV of this one, which the model leaves out.", "Holes, at Γ: the conductivity mass is 0.89, and α uses ⟨√m⟩² = 0.75, over 3 bands. With a mean phonon of 41 meV, α is 2.05 and the length √(ħ/2mω) is 11.0 Å. The polaron is bound by 87.4 meV, and its mass is 1.3. The bands' mixing, which is left out, would make it heavier. By direction and band, the masses run from about 0.25 to 1.3 or more, so one mass stands for them only roughly."]}], "notes_on_the_results": {"notes": ["ε∞ is 4.54 and ε₀ is 11.0, and 1/ε∞ − 1/ε₀, as a mean over directions, is 0.130. The longitudinal polar modes that screen most lie at about 42 meV.", "Electrons, at the zone-boundary point k = (0, 1, 0): the conductivity mass is 0.43, and α uses ⟨√m⟩² = 0.47. Summed over the polar modes, α is 1.61, and with a mean phonon of 42 meV the length √(ħ/2mω) is 14.0 Å. The polaron is bound by 68.2 meV, and its mass is 0.60. With the band's anisotropy, the coupling is taken to add to the polaron's mass as α = 1.81 would in a round band. By direction and band, the masses run from about 0.32 to 1.3 or more, so one mass stands for them only roughly. None of these numbers for the electrons counts as a value, since in r²SCAN another valley at the zone-boundary point k = (0.5, 0.5, −0.5), or a flat stretch of the band, lies within 0.05 eV of their edge, and the model leaves that out.", "Holes, at Γ: the conductivity mass is 0.89, and α uses ⟨√m⟩² = 0.75, over 3 bands. Summed over the polar modes, α is 2.04, and with a mean phonon of 42 meV the length √(ħ/2mω) is 11.0 Å. The polaron is bound by 86.9 meV, and its mass is 1.3. The bands' mixing, which is left out, would make the polaron heavier. By direction and band, the masses run from about 0.25 to 1.3 or more, so one mass stands for them only roughly."]}, "run_times": {"this_property": ["Our DFT code, r²SCAN DFPT Γ-point phonons, permittivity and Born charges with their ground state (12 atoms, 36 k-points, further k-points of its own for the field's response): 26 s on 16 vCPUs (AMD EPYC).", "Our DFT code, r²SCAN single point with band energies, 2 runs (12 atoms, 36 k-points, bands at 105 k-points): 11 to 12 s each on 16 vCPUs (AMD EPYC).", "Our DFT code, r²SCAN single point with band energies, 2 runs (12 atoms, 36 k-points, bands at 7 k-points): 12 to 13 s each on 4 vCPUs (AMD EPYC).", "Together these used 15 vCPU-minutes."]}}